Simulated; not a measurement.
{"formula": "ZrFeIrAl", "space_group": "F-43m", "property": "Mössbauer parameters", "of": {"nucleus": "193Ir"}, "method": {"name": "r²SCAN", "program": "dft", "known_error": "In our tests its isomer shifts missed 7 measured ones by 0.12 mm/s on average, of a range of 2.5, but none was in an alloy."}, "notes": ["The parameters are for atoms at rest. They are calculated with harder PAW data than usual. Velocities are for the γ ray of 73 keV.", "The isomer shift is against Ir metal, from the density at the nucleus by a straight line that is fitted to the measured shifts of 7 sites. So few sites make the known error itself unsure, and five of them are complex ions, which we calculated in salts of our own choice.", "The values leave out spin–orbit coupling.", "The remaining notes are on the crystal's structure and ground state.", "r²SCAN puts the magnetic metals Cr, Fe and Co too low in energy beside many of their compounds, so one that has been made can seem unstable, most of all where that element is among its competing phases.", "In an intermetallic compound, boride, carbide or silicide of a transition metal, the gap in r²SCAN can be too wide as well as too narrow."], "structure": {"cell": {"a": 6.183}, "sites": [["Zr", "4a", 0, 0, 0], ["Fe", "4c", 0.25, 0.25, 0.25], ["Ir", "4d", 0.75, 0.75, 0.75], ["Al", "4b", 0.5, 0.5, 0.5]], "relaxed_in": "r²SCAN", "starting_structure": "a calculated one from the Open Quantum Materials Database"}, "values": {"sites": {"Ir": {"isomer_shift_mm_per_s": 0.81, "quadrupole_splitting_mm_per_s": 0}}}, "ground_state": {"method": "r²SCAN", "program": "dft", "energy_above_hull_meV_per_atom": 122, "magnetic_order": "none"}, "notes_on_the_results": {"notes": ["By Löwdin's projections, Ir's d orbitals hold 8.03 electrons. These counts move charge from anions to cations, so they compare only between sites with like neighbours, and to about 0.03 electron."]}, "run_times": {"this_property": ["r²SCAN single point with electric field gradients (4 atoms, 9×9×9 k-mesh, 800 eV cutoff): 9 s on 4 vCPUs (AMD EPYC).", "r²SCAN single point (4 atoms, 9×9×9 k-mesh): 6 s on 4 vCPUs (AMD EPYC).", "Together these used 60 vCPU-seconds."]}}